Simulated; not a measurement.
{"formula": "LuCuOS", "space_group": "P4/nmm", "property": "band gap", "method": {"name": "HSE06, without phonons or spin–orbit coupling, but for the values that name the coupling", "program": "dft", "known_error": "In our tests on 80 compounds of Cu or Ag, HSE06 missed the measured gap by 0.35 eV on average, and was usually too narrow."}, "values": {"band_gap_eV": 2.53, "gap_type": "direct", "valence_top_at": "Γ", "conduction_bottom_at": "Γ", "least_direct_gap_eV": 2.53, "band_gap_with_spin_orbit_eV": 2.51}, "structure": {"origin_choice": 2, "cell": {"a": 3.743, "c": 8.31}, "sites": [["Lu", "2c", 0.25, 0.25, 0.3662], ["Cu", "2a", 0.75, 0.25, 0], ["O", "2b", 0.75, 0.25, 0.5], ["S", "2c", 0.25, 0.25, 0.8208]], "relaxed_in": "r²SCAN", "starting_structure": "a calculated one from the Open Quantum Materials Database"}, "ground_state": {"method": "r²SCAN", "program": "dft", "energy_above_hull_meV_per_atom": 61, "band_gap_eV": 1.75, "magnetic_order": "none"}, "notes_on_the_results": {"notes": ["The gap with spin–orbit coupling is HSE06's, less the 0.02 eV that the coupling takes from the gap in r²SCAN on this structure."]}, "run_times": {"this_property": ["HSE06 single point with band energies (8 atoms, 72 k-points, bands at 1 k-point): 11 s on 16 vCPUs (Intel Xeon).", "r²SCAN+SOC single point with band energies (8 atoms, 72 k-points, with a search for the band edges over many further k-points): 7 s on 16 vCPUs (Intel Xeon).", "Together these used 4.8 vCPU-minutes.", "Of these, the runs added for a study of the band edges with spin–orbit coupling (methods run: r²SCAN+SOC) used 1.9 vCPU-minutes.", "A calculation may also rest on runs that weren't added for it."]}}